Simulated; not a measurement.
{"formula": "Cd2Ga3CrO8", "space_group": "R-3m", "property": "refractive index and optical absorption", "method": {"name": "r²SCAN+U by independent particles, moved to HSE06's gap, without excitons, local fields, phonons or spin–orbit coupling", "program": "dft", "known_error": "We have no test on magnets, and in our tests on 54 other crystals with direct gaps over 1.2 eV, it missed the refractive index measured below the gap by 3% on average."}, "notes": ["In a magnet one shift for all transitions is crude, and those within an ion's own shell, which colour many such crystals, are missing.", "The onsets share the error of HSE06's gap. In our tests on 44 magnetic insulators of 3d metals, HSE06 missed the measured gap, mostly an edge of absorption, by 0.7 eV on average, and was usually too wide.", "The remaining notes are on the crystal's structure and ground state.", "In our tests on oxides, the gap in r²SCAN with a U missed measured ones by 0.5 eV on average, and was about as often too wide as too narrow.", "r²SCAN+U can choose the wrong magnetic order, or give one to a crystal that really has none."], "values": {"refractive_index_at_long_wavelengths": 1.97, "electronic_permittivity": 3.89, "refractive_index_at_589_nm": 2.02, "refractive_index_at_589_nm_by_polarisation": {"across c": 2.0, "along c": 2.04}, "birefringence_at_long_wavelengths": 0.036, "birefringence_at_589_nm": 0.041, "abbe_number": 30, "onset_of_direct_absorption_at_1_per_μm_eV": 4.01, "onset_above_band_gap_eV": 0.74, "onset_of_direct_absorption_at_10_per_μm_eV": 4.7, "direct_absorption_at_589_nm_per_μm": 0, "efficiency_of_an_ideal_solar_cell_0.5_μm_thick_by_direct_absorption_percent": 0.1}, "structure": {"cell": {"a": 6.079, "c": 14.996}, "sites": [["Cd", "6c", 0, 0, 0.3744], ["Ga", "9d", 0.5, 0, 0.5], ["Cr", "3a", 0, 0, 0], ["O", "6c", 0, 0, 0.232], ["O", "18h", 0.1425, 0.8575, 0.0899]], "relaxed_in": "r²SCAN+U (U = 1 eV on Cr)", "starting_structure": "a calculated one, made by putting other elements into a structure from the Materials Project or the Crystallography Open Database and relaxing it with the learned potential PET-OMat"}, "ground_state": {"method": "r²SCAN+U", "program": "dft", "energy_above_hull_meV_per_atom": 0, "magnetic_order": "antiferromagnetic"}, "notes_on_the_results": {"notes": ["Every transition is moved up by 1.23 eV, which makes the least direct gap 3.41 eV, as in HSE06. The band gap in HSE06 is 3.27 eV, and without phonons nothing is absorbed between the two.", "The transition across r²SCAN+U's least direct gap is forbidden or nearly so: its Kane energy 2|p|²/m is under 0.01 eV. The first transition at that point whose mean Kane energy is 1 eV or more lies 0.60 eV higher.", "Direct absorption that is under 1 per μm, but can still matter in a thick piece, begins at the least direct gap of 3.41 eV.", "The polarisations' onsets lie close together: their spread, from where one reaches 1 per μm to where all do, is 0.02 eV.", "Up to 10 eV, the mean ε₂, smoothed by 0.1 eV, has peaks of 3.6 at 6.6 eV, 3.9 at 7.6 eV and 3.1 at 9.3 eV."]}, "run_times": {"this_property": ["HSE06 single point with band energies (28 atoms, 25 k-points, bands at 4 k-points, spin-polarised): 60 s on 16 vCPUs (Intel Xeon).", "r²SCAN+U single point with independent-particle optics (28 atoms, 108 k-points, 225 bands, k·p interpolation between the k-points, spin-polarised): 76 s on 16 vCPUs (Intel Xeon).", "r²SCAN+U single point with independent-particle optics (28 atoms, 108 k-points, 1 k-point for the optics, 48 empty bands, spin-polarised): 36 s on 16 vCPUs (Intel Xeon).", "Together these used 46 vCPU-minutes."]}}